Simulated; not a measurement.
{"formula": "La6SnSe3S2", "space_group": "C2/m", "property": "relaxed structure and formation energy", "method": {"name": "r²SCAN+rVV10", "program": "dft"}, "notes": ["A learned potential took the relaxation's first steps, and DFT finished it. No distortion of lower symmetry was looked for, except any that an order of spins or orbitals brings, so the crystal may be unstable against one.", "The values with spin–orbit coupling rest on a further run, with no atom moved. All the others leave it out.", "The hull is built from a list of measured and predicted phases of these elements, in the same method. Most of those were relaxed by a learned potential and then loosely by DFT, which in a few left the potential's cell as it was.", "The states at the Fermi level are averaged over about 0.1 eV.", "A label such as La1 counts that element's sites, in the structure's order.", "The formation energy is relative to double hcp La, grey Sn, trigonal Se and orthorhombic S₈.", "Our list of phases has no other structure of this formula, so none was compared."], "structure": {"cell": {"a": 18.842, "b": 4.322, "c": 8.629, "beta": 103.59}, "sites": [["La", "4i", 0.1697, 0, 0.0956], ["La", "4i", 0.1704, 0, 0.5755], ["La", "4i", 0.4954, 0, 0.7405], ["Sn", "2a", 0, 0, 0], ["Se", "2c", 0, 0, 0.5], ["Se", "4i", 0.3355, 0, 0.1691], ["S", "4i", 0.3313, 0, 0.6637]], "relaxed_in": "r²SCAN+rVV10", "before_relaxation": {"source": "a calculated one from the Alexandria database", "space_group": "C2/m", "cell": {"a": 18.892, "b": 4.325, "c": 8.679, "beta": 103.61}, "sites": [["La", "4i", 0.1702, 0, 0.0961], ["La", "4i", 0.1704, 0, 0.5753], ["La", "4i", 0.495, 0, 0.7392], ["Sn", "2a", 0, 0, 0], ["Se", "2c", 0, 0, 0.5], ["Se", "4i", 0.3358, 0, 0.1691], ["S", "4i", 0.3311, 0, 0.6637]]}}, "values": {"formation_energy_eV_per_atom": -2.09, "energy_above_hull_meV_per_atom": 37, "cohesive_energy_eV_per_atom": 5.68, "band_gap_eV": 0.0, "states_at_fermi_level_per_eV_per_atom": 0.44, "unenhanced_sommerfeld_coefficient_mJ_per_K2_per_mol_of_atoms": 1.04, "density_g_per_cm3": 6.09, "volume_Å3_per_atom": 28.46, "magnetic_order": "none", "formation_energy_with_spin_orbit_eV_per_atom": -2.091, "band_gap_with_spin_orbit_eV": 0.0, "states_at_fermi_level_with_spin_orbit_per_eV_per_atom": 0.44, "dimensions_of_bonding": 3, "is_polar": false, "nearest_neighbours_Å": {"La–S": 2.95, "La–Se": 3.01, "La–Sn": 3.1}, "neighbours": {"La1": "2 S at 3.00 Å, 3 Se (1 at 3.04 and 2 at 3.13 Å) and 1 Sn at 3.11 Å", "La2": "3 S (1 at 2.95 and 2 at 2.98 Å) and 3 Se (2 at 3.11 and 1 at 3.12 Å) [LaS₃Se₃ octahedron, angles 87 to 93°]", "La3": "1 S at 3.00 Å, 3 Se (2 at 3.01 and 1 at 3.10 Å) and 2 Sn at 3.10 Å [LaSSe₃, with angles of 89, 92 and 178°]", "Sn": "6 La (4 at 3.10 and 2 at 3.11 Å) [octahedron]", "Se1": "6 La (4 at 3.01 and 2 at 3.12 Å)", "Se2": "6 La at 3.04 to 3.13 Å", "S": "6 La (1 at 2.95, 2 at 2.98 and 3 at 3.00 Å)"}, "lowest_mixture_of_other_formulas": [{"formula": "La4SnSe3", "space_group": "I4/mmm", "share_of_atoms": 0.667, "formation_energy_eV_per_atom": -1.958, "structure_is_from": "Alexandria"}, {"formula": "LaS", "space_group": "Fm-3m", "share_of_atoms": 0.333, "formation_energy_eV_per_atom": -2.466, "structure_is_from": "the Materials Project"}], "energy_above_that_mixture_meV_per_atom": 37}, "notes_on_the_results": {"notes": ["Through its 3 Se and 2 S, La1 shares edges with 8 La, and corners with 9 La (La–S/Se–La 91 to 179°). Through its 3 Se and 3 S, La2 shares edges with 12 La, and corners with 6 La (La–S/Se–La 176 to 180°). Through its 3 Se and 1 S, La3 shares edges with 5 La, and corners with 10 La (La–S/Se–La 91 to 180°). That count leaves out Sn.", "No lower state came from starting with parallel or opposed spins."], "on_the_method": {"known_error": "On compounds with a large volume per atom in our tests, it missed measured formation enthalpies by 0.06 eV per atom and volumes by 1.7% on average. Its competing phases and elements may have used any of our builds. Put on one zero, their energies agreed within 0.13 meV per atom in nine of ten, but about one magnetic run in fifty ended in another state."}}, "run_times": {"relaxation_and_ground_state": ["The learned potential PET-MAD, first guess at the structure, which DFT may not use (12 atoms): 14 s on 4 vCPUs (AMD EPYC).", "r²SCAN+rVV10 single point (12 atoms, 36 k-points, spin-polarised): 26 s on 4 vCPUs (AMD EPYC).", "r²SCAN+rVV10 single point, 10 runs: from 8 s (12 atoms, 96 k-points, light settings) to 20 s (24 atoms, 48 k-points, spin-polarised, light settings) on 16 vCPUs (AMD EPYC), summing to 2.5 min.", "r²SCAN+rVV10 relaxation (12 atoms, 135 k-points, 5 steps): 19 s on 16 vCPUs (AMD EPYC).", "r²SCAN+rVV10 single point with band energies (12 atoms, 135 k-points, bands at 196 k-points): 19 s on 16 vCPUs (AMD EPYC).", "r²SCAN+rVV10 single point with density of states (12 atoms, 80 k-points, 640-point k-mesh for the density of states): 27 s on 16 vCPUs (AMD EPYC).", "r²SCAN+rVV10+SOC single point with density of states (12 atoms, 80 k-points, 640-point k-mesh for the density of states): 83 s on 16 vCPUs (AMD EPYC).", "Together these used 83 vCPU-minutes."]}}